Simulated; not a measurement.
{"formula": "CuInZrSe3", "space_group": "Cmcm", "property": "spin–orbit splittings at the band edges", "method": {"name": "r²SCAN with spin–orbit coupling", "program": "dft", "known_error": "In our tests on 11 semiconductors with no atom heavier than tellurium, r²SCAN's split-off energies were typically 5% under the measured ones (in Carrier and Wei, arXiv:cond-mat/0403409), while its gaps are usually too narrow, and its spin splittings have had only one test against measurement (Sakano et al., arXiv:1205.3005)."}, "notes": ["The bands, and so the gap, were made self-consistent with spin–orbit coupling, with no atom moved.", "The crystal has an inversion, which with time reversal keeps every level twofold, so no band's spins are split.", "The remaining notes are on the crystal's structure and ground state.", "r²SCAN puts Cu's and Ag's filled d levels too high, so such a compound's gap is typically 0.6 to 1.1 eV too narrow, and can close."], "structure": {"cell": {"a": 3.845, "b": 14.425, "c": 10.137}, "sites": [["Cu", "4c", 0, 0.4647, 0.25], ["In", "4c", 0, 0.749, 0.25], ["Zr", "4a", 0, 0, 0], ["Se", "4c", 0, 0.0691, 0.25], ["Se", "8f", 0, 0.3716, 0.0532]], "relaxed_in": "r²SCAN", "starting_structure": "a calculated one from the Alexandria database"}, "values": {"r²SCAN_gap_without_the_coupling_eV": 0.44, "r²SCAN_gap_with_the_coupling_eV": 0.43, "valence_top_at": "Γ", "conduction_bottom_at": "Γ", "valence_spin_splitting_meV": 0, "valence_spin_splitting_coefficient_α_eV_Å": 0, "conduction_spin_splitting_meV": 0, "conduction_spin_splitting_coefficient_α_eV_Å": 0}, "ground_state": {"method": "r²SCAN", "program": "dft", "energy_above_hull_meV_per_atom": 51, "magnetic_order": "none"}, "notes_on_the_results": {"notes": ["Without the coupling, neither edge is a threefold level that lies clear of the other bands, so no split-off energy is given."]}, "run_times": {"this_property": ["r²SCAN+SOC single point with band energies (12 atoms, 81 k-points, with a search for the band edges over many further k-points): 22 s on 16 vCPUs (AMD EPYC)."]}}